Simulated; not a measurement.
{"formula": "C26H39Cl2N2O4Sc", "space_group": "C2", "property": "band gap under pressure", "method": {"name": "r²SCAN+rVV10, from cells of slightly less and more volume with the shape and atoms relaxed, at 0 K", "program": "dft", "known_error": "In our tests of r²SCAN on nine mostly stiff crystals without moments, the gap's dE/d ln V was on average 1.0 eV from the measured one and its dE/dP 7 meV per GPa, though a soft crystal's error per GPa can be many times that."}, "notes": ["Its molecules, chains or layers are only weakly bound to one another, so the modulus, and any slope per GPa, is rough.", "The remaining notes are on the crystal's structure and ground state.", "In a crystal of molecules, the gap in r²SCAN+rVV10 was typically 35 to 45% narrower than by G₀W₀ in our tests."], "caution": "Some of these results are doubtful; see the notes after them.", "structure": {"cell": {"a": 11, "b": 14.118, "c": 8.283, "beta": 94}, "sites": [["N", "4c", 0.0993, -0.0025, 0.7716], ["H", "2a", 0, 0.6213, 0], ["H", "4c", 0.0208, 0.1789, 0.3614], ["H", "4c", 0.0338, 0.5167, 0.1909], ["H", "4c", 0.0706, 0.2758, 0.2491], ["H", "4c", 0.0607, 0.6548, 0.3871], ["H", "4c", 0.0651, 0.3712, 0.6202], ["H", "4c", 0.0966, 0.7085, 0.7832], ["H", "4c", 0.0922, 0.3185, 0.9948], ["H", "4c", 0.1001, 0.9513, 0.4255], ["H", "4c", 0.1171, 0.4327, 0.3097], ["H", "4c", 0.1188, 0.0934, 0.5785], ["H", "4c", 0.1217, 0.5708, 0.5282], ["H", "4c", 0.1433, 0.2738, 0.5444], ["H", "4c", 0.1634, 0.4627, 0.1151], ["H", "4c", 0.2037, 0.6746, 0.4922], ["H", "4c", 0.2102, 0.232, 0.0222], ["H", "4c", 0.2313, 0.3854, 0.8177], ["H", "4c", 0.2211, 0.6209, 0.202], ["H", "4c", 0.2123, 0.7737, 0.2352], ["H", "4c", 0.2415, 0.4382, 0.5267], ["Sc", "2a", 0, 0.0585, 0], ["C", "2a", 0, 0.6979, 0], ["C", "2a", 0, 0.898, 0], ["C", "4c", 0.0101, 0.2366, 0.7185], ["C", "4c", 0.0511, 0.8458, 0.8789], ["C", "4c", 0.0531, 0.7469, 0.877], ["C", "4c", 0.1002, 0.9062, 0.758], ["C", "4c", 0.1059, 0.3027, 0.6525], ["C", "4c", 0.1258, 0.4908, 0.224], ["C", "4c", 0.1447, 0.6205, 0.4337], ["C", "4c", 0.1475, 0.2667, 0.9339], ["C", "4c", 0.1678, 0.0346, 0.6387], ["C", "4c", 0.1712, 0.9495, 0.524], ["C", "4c", 0.2055, 0.312, 0.7921], ["C", "4c", 0.2056, 0.5702, 0.2982], ["O", "4c", 0.0679, 0.1944, 0.8622], ["O", "4c", 0.1474, 0.8689, 0.6276], ["Cl", "4c", 0.1935, 0.0683, 0.1656]], "relaxed_in": "r²SCAN+rVV10", "starting_structure": "a measured one from the Crystallography Open Database"}, "values": {"gap_slope_with_pressure_meV_per_GPa": -58.9, "gap_slope_with_log_volume_eV": 0.7, "least_direct_gap_slope_with_log_volume_eV": 0.3, "hydrostatic_bulk_modulus_GPa": 11.9}, "ground_state": {"method": "r²SCAN+rVV10", "program": "dft", "energy_above_hull_meV_per_atom": 182, "band_gap_eV": 3.25, "magnetic_order": "none"}, "notes_on_the_results": {"notes": ["With 2% less and more volume (steps of 0.02 in ln V), and the shape and atoms relaxed, the pressure changes by +0.26 and −0.22 GPa, which is a bulk modulus of 11.9 GPa. Each 1% of volume changes a by 0.47%, b by 0.33% and c by 0.19%, and the angles too.", "The r²SCAN+rVV10 gap changes by −15 meV when squeezed and by +13 meV when stretched, so dE/d ln V is 0.70 eV and dE/dP is −58.9 meV per GPa.", "The least direct gap changes by −6 meV when squeezed and by +6 meV when stretched, so its dE/d ln V is 0.30 eV and its dE/dP is −25.5 meV per GPa.", "A slope of under 1 eV in the volume is within the method's error, so even its sign is unsure.", "The remaining notes are on the crystal's structure and ground state.", "Its volume ends 6% smaller than in the measured structure from which it began. The calculation leaves out thermal and zero-point expansion."]}, "run_times": {"this_property": ["r²SCAN+rVV10 relaxation in a fixed cell, 9 runs (74 atoms, 75 k-points): from 25 s (1 step) to 3.9 min (8 steps) on 16 vCPUs, summing to 13 min.", "r²SCAN+rVV10 single point with band energies, 3 runs (74 atoms, bands at 37 k-points): from 17 s to 1.8 min (both of those: 24 k-points) on 16 vCPUs, summing to 3.8 min.", "Together these used 4.6 vCPU-hours."]}}